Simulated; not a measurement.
{"formula": "FeCuSb2", "space_group": "P-3m1", "property": "optical response and colour of a metal", "method": {"name": "r²SCAN", "program": "dft", "known_error": "In our tests on 21 metals, its reflectance near 633 nm missed the measured one by 4 percentage points in the median, but by 19 to 28 in copper, TiN and AuAl₂, and in an earlier test by 38 in VN."}, "notes": ["The spectrum is that of independent particles, without local fields or spin–orbit coupling. The free electrons' damping isn't calculated, but taken as 0.1 eV. The transitions between bands are smeared by 0.1 eV, and their lifetimes, which would smooth peaks and dips, are left out.", "A reflectance is a flat surface's at normal incidence, and the colour is that of its mirror reflection in daylight. They and ε are means over polarisations. The film is free-standing and has that mean ε, and the sunlight is AM1.5G. The sphere is far smaller than the wavelength, and a value for a range is a mean over photon energy.", "The lowest plasmon is taken as the first energy at which ε₁ rises through zero with an ε₂ under 2, or under 5 if that zero is sharp. The strongest peak of energy loss can lie far higher. Over 8 eV ε₁ often grazes zero, so the plasmon can be many eV wide, and another zero could have counted. Its energy hasn't been tested against measurement.", "The remaining notes are on the crystal's structure and ground state.", "r²SCAN puts the magnetic metals Cr, Fe and Co too low in energy beside many of their compounds, so one that has been made can seem unstable, most of all where that element is among its competing phases.", "r²SCAN can give a metal moments that are too large, or that the real one lacks, and can choose the wrong order."], "caution": "Some of these results are doubtful; see the notes after them.", "structure": {"cell": {"a": 4.151, "c": 5.18}, "sites": [["Fe", "1a", 0, 0, 0], ["Cu", "1b", 0, 0, 0.5], ["Sb", "2d", "1/3", "2/3", 0.2342]], "relaxed_in": "r²SCAN", "starting_structure": "a calculated one from the Alexandria database"}, "values": {"unscreened_plasma_energy_of_free_electrons_eV": 4.33, "polarisation_of_plasmon_and_onset": "across c", "lowest_plasmon_eV": 16.14, "interband_onset_eV": null, "reflectance_percent": {"450 nm": 61, "550 nm": 62, "633 nm": 65, "650 nm": 65}, "permittivity_at_633_nm": {"ε1": -9.0, "ε2": 26}, "interband_ε2": {"0.5 eV": 88, "0.75 eV": 69, "1 eV": 50, "1.25 eV": 36, "1.5 eV": 32, "2 eV": 24, "3 eV": 13, "5 eV": 7.4}, "plasmonic_quality_−ε1/ε2_at_633_nm": 0.35, "colour_CIELAB": {"L*": 83, "a*": 1, "b*": 1, "C*": 2}, "sunlight_absorbed_by_an_opaque_piece_percent": 34, "daylight_through_a_10_nm_film_percent": 19, "width_of_hyperbolic_range_eV": null, "absorption_of_a_small_sphere_in_water_um2_per_um3": {"400 to 700 nm": 14, "700 to 1350 nm": 3.9}, "mean_interband_ε2_from_800_to_2500_nm": 52}, "ground_state": {"method": "r²SCAN", "program": "dft", "energy_above_hull_meV_per_atom": 90, "magnetic_order": "antiferromagnetic"}, "notes_on_the_results": {"notes": ["The free electrons' plasma energy is 4.33 eV (4.6 across c and 3.8 along c). The plasmon is given for light polarised across c, where the crystal conducts best. With the transitions between bands, the lowest plasmon lies at 16.14 eV, where that polarisation's ε₁ rises through zero and ε₂, with the free electrons' part, is 0.52.", "For light polarised across c, the ε₂ of the transitions between bands is already over 1 at 0.3 eV, the lowest energy that is looked at, so no onset is given. A clear window, in which it stays under 1 just above the plasmon, is looked for only where the plasmon lies under 5 eV.", "The absorption of a small sphere of it in water has no strong, clear peak between 0.5 and 5 eV, but rises to 72 μm² per μm³ by 5 eV. The sphere's plasmon needs ε₁ near −3.5 and a small ε₂.", "Between 0.3 and 8 eV, ε₁ has opposite signs for two polarisations over no range that is 0.05 eV wide, so it isn't hyperbolic.", "r²SCAN puts the filled d bands of Cu too high, so any transitions from them begin too low, in a true metal by some tenths of an eV. These are the figures of the magnetic order that is given, and can change much with that order. The plasma energy and colour can be far off if the moments are false. Its magnetic order, with its orbitals, has less symmetry than the structure, and so adds to any difference between polarisations. Domains, or warmth, would average that part out.", "The order of its spins splits polarisations that the structure makes alike, so its contrast between polarisations and any hyperbolic range may owe something to that order, and aren't given as values.", "The remaining notes are on the crystal's structure and ground state.", "In its magnetic order, a distortion strains the crystal by up to 0.7% and shifts atoms by up to 0.02 Å, which is averaged out in the structure that is given."]}, "run_times": {"this_property": ["r²SCAN single point with independent-particle optics (8 atoms, 576 k-points, 288-point k-mesh for the optics, 122 bands, k·p interpolation between the k-points, spin-polarised): 1.8 min on 16 vCPUs (Intel Xeon)."]}}